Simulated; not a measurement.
{"material": "amorphous Hf₇₉Zr₂₁ oxide", "family": "amorphous high-κ oxides", "design": {"base": "Hf", "second": "Zr", "second_percent": 21, "third": null, "third_percent": 0, "fourth": null, "fourth_percent": 0, "nitrogen": 0}, "nominal_atomic_percent": {"Hf": 26.33, "O": 66.67, "Zr": 7.0}, "method": "One cell of this glass, which learned potentials quenched from the melt and DFT then relaxed. One cell's values scatter about the glass's. Springs kept the hot anions from pairing. So fast a quench leaves more disorder than a real glass has, and the composition may really crystallise or unmix. VASP then calculated the cells in r²SCAN+rVV10 at one k-point, without spin. A cell counts as relaxed if no force is over 0.15 eV/Å. A learned potential proposes how the ions follow a strain or a field, and directions in which it slides are pinned. That can leave one cell's modulus a fifth too high. The moduli are Voigt's averages, an upper bound. Neighbours are counted within 1.32 times the cation's usual distance to its three nearest anions, and their means are over the cations. The mean bond length averages each kind of bond's median. The formation energy is from the elements' crystals and molecules, whose runs had their own cutoff and k-meshes, with no correction. The electrons' responses are plain r²SCAN's. The spectrum is of independent electrons on a finer mesh, with the empty bands raised by HSE06's shift. Tauc's line is fitted where α is 30,000 to 200,000 per cm, and no gap is given where it ends well below the cells' lowest transitions. The index is at 633 nm, from ε∞ in a finite field, with that spectrum's dispersion.", "check_against_measurements": {"summary": "Against measurements on dense films and bulk glasses of oxides and oxynitrides, this method's mean error, and its root-mean-square error in a change, were: density 1% low and 5% (45 cases); Young's modulus 18% low and 21% (29 cases); index 1% high and 3% (34 cases); dielectric constant κ 3% low and 37% (76 cases); Tauc gap 13% low and 23% (31 cases, and 1 with no value). Over amorphous materials of all sorts, they were 1% high and 2% for 50 bond lengths, and 1% high and 13% for 53 coordination numbers. No formation energy or thermal conductivity was compared.", "properties": {"density": {"bar": "met", "least_change_taken_as_resolved": "12%"}, "Young's modulus": {"bar": "missed, with an error in a change of 21% (23% among films), against a bar of 11% and 64% for predicting no change", "least_change_taken_as_resolved": "26%"}, "refractive index": {"bar": "missed, with an error in a change of 4.1% among films, against a bar of 3.5% and 19% for predicting no change", "least_change_taken_as_resolved": "7%"}, "dielectric constant κ": {"bar": "missed, with an error in a change of 37% (45% among films), against a bar of 15% and 90% for predicting no change", "least_change_taken_as_resolved": "57%"}, "Tauc gap": {"bar": "missed, with an error in a change of 23%, against a bar of 9% and 39% for predicting no change", "least_change_taken_as_resolved": "26%"}, "mean bond length": {"bar": "missed, with an error in a change of 2.7% among films, against a bar of 2% and 22% for predicting no change", "least_change_taken_as_resolved": "4%"}, "mean coordination number": {"bar": "missed, with an error in a change of 13% (15% among films), against a bar of 10% and 69% for predicting no change", "least_change_taken_as_resolved": "17%"}}}, "atoms_in_the_cell": {"Hf": 27, "O": 68, "Zr": 7}, "density_g_per_cm3": 8.567, "youngs_modulus_gpa": 149.996, "mean_coordination": 6.529, "mean_bond_length_angstrom": 2.122, "formation_energy_ev_per_atom": -3.689, "static_dielectric_constant": 18.956, "refractive_index": 2.111, "tauc_gap_ev": 5.198, "bulk_modulus_gpa": 128.961, "shear_modulus_gpa": 57.419, "electronic_dielectric_constant": 4.318, "hse06_gap_between_levels_at_gamma_ev": 5.136, "failures": [], "structure_from_the_learned_potential": {"cubic_cell_side_angstrom": 10.871, "positions_angstrom": {"Hf": [[5.389, 5.357, 8.176], [8.192, 6.998, 7.835], [7.459, 10.5, 8.464], [0.129, 0.345, 6.654], [10.042, 0.631, 3.401], [7.577, 0.502, 0.713], [10.603, 6.857, 10.282], [10.739, 4.072, 8.364], [2.522, 4.945, 5.755], [4.322, 10.788, 10.486], [6.671, 4.774, 5.055], [3.033, 4.893, 10.611], [2.718, 2.298, 8.173], [6.372, 9.333, 2.981], [2.734, 1.823, 4.974], [7.63, 7.246, 0.662], [6.153, 3.213, 10.431], [5.661, 5.297, 2.015], [0.467, 7.262, 6.785], [5.099, 2.016, 2.532], [1.599, 1.637, 1.502], [6.953, 1.164, 4.937], [0.291, 8.728, 2.187], [10.202, 1.039, 9.587], [3.921, 8.169, 1.658], [4.621, 8.256, 8.677], [8.764, 9.079, 5.279]], "O": [[8.062, 8.936, 7.306], [9.235, 0.761, 7.785], [7.766, 5.724, 2.071], [9.64, 3.335, 6.65], [3.303, 3.142, 6.455], [2.106, 7.932, 2.35], [4.896, 1.442, 4.585], [5.883, 9.739, 9.516], [3.776, 6.046, 1.395], [4.4, 3.926, 9.33], [6.863, 3.98, 8.641], [0.732, 5.132, 6.612], [0.072, 2.4, 2.646], [4.547, 5.359, 6.297], [8.628, 4.872, 4.586], [10.419, 4.737, 2.683], [9.286, 0.901, 1.508], [1.583, 3.558, 4.586], [3.111, 1.729, 2.847], [8.761, 10.553, 10.07], [0.655, 2.087, 8.08], [10.138, 4.879, 10.602], [2.355, 7.09, 6.059], [0.513, 10.567, 8.675], [1.821, 4.067, 9.086], [7.526, 9.359, 1.257], [6.744, 0.65, 2.8], [0.247, 6.997, 3.512], [3.322, 9.774, 8.511], [2.063, 3.862, 1.271], [2.945, 5.733, 3.955], [0.589, 1.278, 4.858], [6.858, 3.01, 5.943], [4.533, 8.64, 3.693], [9.325, 2.893, 9.239], [0.364, 8.785, 0.185], [3.562, 8.675, 10.637], [6.356, 7.054, 8.825], [5.616, 6.139, 4.005], [2.338, 0.279, 0.075], [9.996, 6.067, 8.272], [2.304, 0.799, 6.633], [8.664, 7.511, 9.826], [9.201, 0.207, 5.355], [0.867, 10.738, 2.358], [5.559, 1.332, 0.582], [5.997, 3.642, 3.355], [7.769, 2.886, 0.825], [6.91, 9.981, 4.85], [0.933, 7.716, 8.709], [7.059, 5.755, 6.768], [4.793, 10.036, 1.586], [4.083, 1.389, 9.174], [0.258, 2.223, 0.069], [1.476, 6.225, 0.321], [4.959, 8.165, 6.734], [0.059, 9.245, 6.252], [9.783, 9.459, 3.478], [6.387, 5.344, 0.073], [5.866, 7.503, 1.687], [9.414, 7.184, 5.926], [6.851, 0.787, 6.957], [3.827, 6.409, 9.077], [4.757, 3.616, 1.124], [9.608, 7.321, 1.402], [7.786, 7.917, 3.8], [8.759, 2.217, 4.041], [7.084, 1.477, 9.492]], "Zr": [[4.27, 7.296, 5.14], [9.17, 6.437, 3.404], [10.235, 3.468, 4.57], [1.626, 5.689, 2.404], [9.73, 3.42, 1.075], [7.926, 2.536, 7.664], [1.725, 9.377, 9.652]]}}, "structure_relaxed_by_dft": {"cubic_cell_side_angstrom": 10.826, "positions_angstrom": {"Hf": [[5.453, 5.34, 8.276], [8.221, 7.009, 7.773], [7.558, 10.418, 8.479], [0.174, 0.317, 6.62], [10.053, 0.671, 3.392], [7.571, 0.659, 0.694], [10.6, 6.865, 10.218], [10.719, 4.068, 8.44], [2.513, 4.862, 5.789], [4.334, 10.68, 10.53], [6.508, 4.753, 5.088], [3.156, 4.953, 10.55], [2.796, 2.315, 8.242], [6.348, 9.317, 2.987], [2.733, 1.735, 5.02], [7.561, 7.599, 0.4], [5.737, 2.921, 10.219], [5.637, 5.219, 1.853], [0.49, 7.211, 6.777], [5.071, 1.977, 2.588], [1.609, 1.749, 1.523], [6.979, 1.128, 4.961], [0.275, 8.724, 2.155], [10.31, 1.031, 9.557], [3.872, 8.11, 1.74], [4.716, 8.22, 8.72], [8.768, 9.003, 5.213]], "O": [[7.945, 8.913, 7.19], [9.258, 0.74, 7.787], [7.64, 5.77, 1.523], [9.592, 3.369, 6.645], [3.304, 3.081, 6.468], [2.059, 7.911, 2.467], [4.907, 1.409, 4.624], [6.006, 9.628, 9.624], [3.713, 6.004, 1.518], [4.184, 3.841, 8.981], [6.777, 3.843, 8.665], [0.78, 5.118, 6.717], [0.127, 2.439, 2.715], [4.604, 5.275, 6.238], [8.457, 4.942, 4.474], [10.219, 4.682, 2.535], [9.236, 1.16, 1.528], [1.472, 3.48, 4.718], [3.084, 1.705, 2.915], [8.83, 10.589, 10.112], [0.698, 2.102, 8.081], [10.117, 4.883, 10.478], [2.369, 7.049, 6.029], [0.573, 10.47, 8.587], [1.807, 4.044, 9.163], [7.501, 9.438, 1.257], [6.754, 0.652, 2.836], [0.064, 6.924, 3.392], [3.515, 9.827, 8.587], [2.044, 3.891, 1.311], [2.886, 5.642, 3.988], [0.748, 1.016, 4.782], [6.875, 2.981, 5.915], [4.556, 8.567, 3.726], [9.286, 2.83, 9.278], [0.47, 8.788, 0.164], [3.562, 8.612, 10.651], [6.485, 7.017, 9.083], [5.599, 6.098, 3.873], [2.355, 0.382, 10.82], [9.983, 6.076, 8.269], [2.339, 0.759, 6.721], [8.795, 7.811, 9.626], [9.182, 0.203, 5.331], [0.818, 10.727, 2.217], [5.536, 1.215, 0.677], [5.965, 3.654, 3.304], [7.535, 2.926, 0.737], [6.903, 9.898, 4.845], [1.032, 7.674, 8.66], [7.032, 5.7, 6.85], [4.704, 9.989, 1.678], [4.302, 1.501, 9.317], [0.278, 2.282, 0.082], [1.517, 6.241, 0.318], [5.044, 7.939, 6.804], [0.066, 9.179, 6.205], [9.705, 9.476, 3.399], [5.513, 5.101, 10.575], [5.819, 7.487, 1.513], [9.374, 7.151, 5.989], [6.881, 0.757, 6.981], [3.809, 6.432, 9.035], [4.581, 3.433, 1.137], [9.517, 7.418, 1.233], [7.762, 7.868, 3.703], [8.739, 2.229, 4.07], [7.045, 1.378, 9.477]], "Zr": [[4.262, 7.194, 5.141], [8.975, 6.346, 3.063], [10.092, 3.568, 4.558], [1.616, 5.631, 2.375], [9.552, 3.379, 0.988], [7.923, 2.505, 7.666], [1.795, 9.329, 9.587]]}}, "run_times": ["melt and quench on the learned potential PET-MAD-S 1.6 (with VASP's single points, to correct its pressure), 6 runs (99 to 102 atoms): 3,876 to 9,460 s each on 4 vCPUs (AMD EPYC, Intel Xeon).", "r²SCAN+rVV10 relaxation in VASP, 6 runs (99 to 102 atoms): 251 to 1,698 s each on 16 vCPUs (AMD EPYC, Intel Xeon).", "r²SCAN response to a field in VASP, 4 runs (99 to 102 atoms): 1,055 to 2,051 s each on 16 vCPUs (AMD EPYC, Intel Xeon).", "r²SCAN+rVV10 force constants in VASP, 4 runs (99 to 102 atoms): 820 to 1,633 s each on 16 vCPUs (AMD EPYC, Intel Xeon).", "r²SCAN+rVV10 elastic constants in VASP, 6 runs (99 to 102 atoms): 1,097 to 1,461 s each on 16 vCPUs (AMD EPYC, Intel Xeon).", "HSE06 levels in VASP, 4 runs (99 to 102 atoms): 182 to 304 s each on 16 vCPUs (AMD EPYC, Intel Xeon).", "r²SCAN optical spectrum in VASP, 4 runs (99 to 102 atoms): 573 to 910 s each on 16 vCPUs (AMD EPYC)."]}